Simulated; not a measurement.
{"material": "amorphous Zr₀.₆Ge₀.₄O₂ on 4H-SiC", "family": "amorphous insulators on GaN and silicon carbide", "design": {"channel": "4H-SiC", "host": "Zr", "guest": "Ge", "share": 0.4, "nitrogen": 0}, "what": "one cell of amorphous Zr₀.₆Ge₀.₄O₂", "formula": "Zr21Ge14O70", "method": "Quenched from the melt with the learned potential PET-MAD, which also gave the vibrations, and relaxed with its cell in r²SCAN (our DFT code). The gap with vibrations is from one snapshot, so its difference from the gap at rest is noisy. A gap is at Γ. It passes over one filled level for every 20 anions, and up to as many empty ones that are spread over fewer than ten atoms. The optical permittivity is from r²SCAN in VASP.", "check_against_measurements": {"summary": "Barriers for holes were compared with 18 photoemission values from three groups, mostly of simple oxides on GaN. A change of insulator within one group's values was 0.63 eV off, against 1.03 eV for predicting no change, but among the metal oxides alone it was hardly better than predicting no change. Barriers for electrons failed the same check (1.6 eV off, no better than no change), and oxynitrides, the interface's own dipole and the other properties are unchecked.", "properties": {"barrier for holes": {"bar": "missed, with an error in a change of 0.63 eV, where 0.5 was allowed and predicting no change gives 1.03", "least_change_taken_as_resolved": "0.65 eV"}}, "failed": {"barrier for electrons": "an error in a change of 1.63 eV, against a bar of 0.50 and 1.60 for predicting no change"}}, "known_limit": "Against 12 measured cases on GaN and SiC, ten of this method's conduction edges were within about 0.8 eV, as often high as low. MgO's was about 3 eV too low, and that of an oxide of Al and Ti 1.5 eV too high. So a change in the barrier for electrons between insulators was no better than predicting none.", "caveats": ["By our own rule, a cell is partly crystallised if its cations' strongest Bragg peak is over half a perfect crystal's. Glassy ones have 0.15 to 0.4 of it, and some lie between.", "The hybrid's gaps of these glasses can miss those of real films by about 2 eV either way. Silica's is 9.9 eV against a measured 8.9 (Afanas'ev and Stesmans, 2000), and MgO's barriers on GaN are 2.3 eV for holes and 0.1 for electrons, against a measured 1.2 and 2.8 (Supardan and colleagues, 2019)."], "quench_ps": 13.8, "partly_crystallised": false, "density_g_cm3": 4.596, "optical_permittivity_zz": 3.655, "gap_ev": {"r2scan": 4.245, "hse06": 5.355, "dielectric_dependent_pbe0": 6.343, "dielectric_dependent_pbe0_with_vibrations": 5.693}, "cations": {"Ge": {"anions_around": 4.214, "median_bond_angstrom": 1.765}, "Zr": {"anions_around": 6.333, "median_bond_angstrom": 2.135}}, "largest_force_left_ev_angstrom": 0.029, "structure_from_learned_potential": {"lattice_angstrom": [[11.454, 0.0, 0.0], [0.0, 11.454, 0.0], [0.0, 0.0, 11.454]], "sites_fractional": [["O", 0.6211, 0.1275, 0.2326], ["O", 0.1636, 0.5548, 0.4806], ["O", 0.549, 0.0335, 0.8219], ["O", 0.9837, 0.1989, 0.6617], ["O", 0.5569, 0.6023, 0.9229], ["O", 0.9428, 0.4381, 0.679], ["O", 0.3887, 0.508, 0.5131], ["Zr", 0.3009, 0.8442, 0.9526], ["Zr", 0.76, 0.7752, 0.1699], ["O", 0.8172, 0.4126, 0.0803], ["Zr", 0.7752, 0.8955, 0.6527], ["O", 0.9946, 0.8417, 0.9579], ["O", 0.2067, 0.9946, 0.5351], ["Zr", 0.0709, 0.5508, 0.6457], ["Zr", 0.5132, 0.6213, 0.5353], ["O", 0.3669, 0.2262, 0.9065], ["Ge", 0.3161, 0.0432, 0.6264], ["O", 0.4161, 0.1128, 0.5308], ["O", 0.7892, 0.0506, 0.7752], ["O", 0.3943, 0.4443, 0.8643], ["Ge", 0.8107, 0.6563, 0.4697], ["Ge", 0.4312, 0.5935, 0.84], ["Zr", 0.4653, 0.0785, 0.1438], ["O", 0.0435, 0.5597, 0.0203], ["O", 0.6242, 0.3692, 0.9714], ["O", 0.3824, 0.9131, 0.6706], ["Zr", 0.2292, 0.1135, 0.9231], ["O", 0.7614, 0.8967, 0.0418], ["O", 0.3465, 0.3853, 0.3245], ["O", 0.2105, 0.9481, 0.8626], ["Ge", 0.0546, 0.5312, 0.3584], ["O", 0.4813, 0.7601, 0.4136], ["O", 0.7529, 0.302, 0.7485], ["O", 0.1493, 0.1735, 0.0756], ["Zr", 0.9637, 0.2021, 0.0611], ["O", 0.1341, 0.3949, 0.3481], ["Ge", 0.1315, 0.7616, 0.2159], ["O", 0.1923, 0.7626, 0.0753], ["O", 0.8068, 0.5402, 0.8558], ["Ge", 0.0254, 0.2274, 0.8004], ["O", 0.1603, 0.2782, 0.846], ["O", 0.3471, 0.9965, 0.0374], ["O", 0.4595, 0.6381, 0.6992], ["Zr", 0.9326, 0.7012, 0.8942], ["Zr", 0.694, 0.5373, 0.0009], ["Ge", 0.5014, 0.3872, 0.3302], ["Ge", 0.2646, 0.4284, 0.4583], ["O", 0.4071, 0.9883, 0.3005], ["O", 0.3708, 0.6324, 0.1494], ["O", 0.54, 0.5354, 0.3532], ["Zr", 0.2113, 0.2928, 0.2045], ["O", 0.0406, 0.3496, 0.1354], ["Zr", 0.7477, 0.0867, 0.3558], ["Zr", 0.4453, 0.3347, 0.01], ["O", 0.7966, 0.2291, 0.4414], ["O", 0.5602, 0.3639, 0.1895], ["O", 0.7703, 0.7055, 0.3327], ["O", 0.0457, 0.0221, 0.3282], ["O", 0.2886, 0.4162, 0.0822], ["O", 0.6224, 0.9808, 0.4308], ["O", 0.5759, 0.84, 0.2211], ["O", 0.8306, 0.6596, 0.0473], ["Zr", 0.66, 0.1628, 0.8395], ["Ge", 0.5052, 0.9012, 0.7602], ["O", 0.0176, 0.1055, 0.8961], ["O", 0.9325, 0.5251, 0.2609], ["O", 0.7873, 0.1614, 0.9773], ["O", 0.6383, 0.1564, 0.6349], ["O", 0.2146, 0.8419, 0.3077], ["O", 0.471, 0.3089, 0.6862], ["Ge", 0.522, 0.9012, 0.3562], ["Zr", 0.2997, 0.3326, 0.7357], ["O", 0.9518, 0.5812, 0.4744], ["O", 0.8428, 0.1949, 0.1993], ["O", 0.2681, 0.1375, 0.7327], ["O", 0.8143, 0.9429, 0.272], ["O", 0.821, 0.0224, 0.5333], ["O", 0.9411, 0.3245, 0.8925], ["Zr", 0.8728, 0.9649, 0.9308], ["O", 0.9645, 0.0251, 0.0921], ["O", 0.2312, 0.1704, 0.3177], ["Zr", 0.6972, 0.2524, 0.1158], ["O", 0.3026, 0.6535, 0.9094], ["Zr", 0.8177, 0.1826, 0.6026], ["O", 0.983, 0.8039, 0.2106], ["O", 0.5619, 0.1682, 0.0173], ["O", 0.4571, 0.8185, 0.8782], ["O", 0.6117, 0.8438, 0.6675], ["O", 0.8479, 0.7716, 0.5618], ["Zr", 0.218, 0.0094, 0.3672], ["Ge", 0.9589, 0.9572, 0.2274], ["Zr", 0.5038, 0.6673, 0.2422], ["Ge", 0.851, 0.4089, 0.7946], ["O", 0.0362, 0.6697, 0.7598], ["Ge", 0.5149, 0.2225, 0.5711], ["O", 0.6383, 0.6357, 0.1416], ["O", 0.2035, 0.4822, 0.7202], ["O", 0.143, 0.6106, 0.2448], ["O", 0.3781, 0.2212, 0.1468], ["O", 0.5546, 0.2944, 0.4391], ["Ge", 0.9531, 0.4776, 0.1183], ["O", 0.6865, 0.5928, 0.5364], ["Zr", 0.229, 0.5763, 0.0534], ["O", 0.8327, 0.8265, 0.8089], ["O", 0.2529, 0.3184, 0.5614]]}, "structure_after_r2scan": {"lattice_angstrom": [[11.459, 0.148, -0.205], [0.148, 11.441, 0.656], [-0.205, 0.656, 11.212]], "sites_fractional": [["O", 0.622, 0.1208, 0.2451], ["O", 0.164, 0.5539, 0.4627], ["O", 0.568, 0.0388, 0.8527], ["O", 0.9769, 0.2277, 0.6508], ["O", 0.5501, 0.6129, 0.8944], ["O", 0.9427, 0.4663, 0.6695], ["O", 0.3898, 0.4834, 0.5123], ["Zr", 0.313, 0.8545, 0.9475], ["Zr", 0.8154, 0.7324, 0.1589], ["O", 0.8144, 0.4079, 0.0744], ["Zr", 0.7558, 0.8827, 0.6266], ["O", 0.002, 0.8314, 0.946], ["O", 0.2212, 0.967, 0.5638], ["Zr", 0.0744, 0.569, 0.6263], ["Zr", 0.5133, 0.5929, 0.5253], ["O", 0.3514, 0.2317, 0.9159], ["Ge", 0.3103, 0.0336, 0.6621], ["O", 0.4194, 0.0908, 0.5662], ["O", 0.7984, 0.0789, 0.7877], ["O", 0.391, 0.4471, 0.8549], ["Ge", 0.7988, 0.639, 0.4645], ["Ge", 0.4176, 0.597, 0.8201], ["Zr", 0.4671, 0.065, 0.1511], ["O", 0.0584, 0.5636, 0.9966], ["O", 0.6136, 0.3796, 0.9697], ["O", 0.3775, 0.9161, 0.7622], ["Zr", 0.2145, 0.1161, 0.9375], ["O", 0.7857, 0.8718, 0.0452], ["O", 0.3354, 0.3884, 0.3175], ["O", 0.1902, 0.9613, 0.8796], ["Ge", 0.0522, 0.5326, 0.3417], ["O", 0.4947, 0.7446, 0.4104], ["O", 0.7444, 0.3219, 0.7223], ["O", 0.1372, 0.1728, 0.0895], ["Zr", 0.9518, 0.2097, 0.061], ["O", 0.1228, 0.3912, 0.3465], ["Ge", 0.1516, 0.7657, 0.2148], ["O", 0.2029, 0.7727, 0.0704], ["O", 0.7928, 0.553, 0.829], ["Ge", 0.0168, 0.2472, 0.7937], ["O", 0.1518, 0.2899, 0.8411], ["O", 0.3429, 0.999, 0.0438], ["O", 0.4431, 0.643, 0.6722], ["Zr", 0.9466, 0.7047, 0.8649], ["Zr", 0.6878, 0.5399, 0.9789], ["Ge", 0.4902, 0.3904, 0.3238], ["Ge", 0.2593, 0.421, 0.4522], ["O", 0.4083, 0.9969, 0.3354], ["O", 0.3906, 0.6393, 0.1378], ["O", 0.5364, 0.5343, 0.3403], ["Zr", 0.2046, 0.2867, 0.2073], ["O", 0.0326, 0.3544, 0.1293], ["Zr", 0.7602, 0.077, 0.3603], ["Zr", 0.436, 0.333, 0.0157], ["O", 0.783, 0.2276, 0.4321], ["O", 0.5485, 0.3638, 0.1864], ["O", 0.742, 0.6955, 0.3224], ["O", 0.0539, 0.0017, 0.3371], ["O", 0.286, 0.4202, 0.0803], ["O", 0.6417, 0.9449, 0.4505], ["O", 0.5434, 0.8745, 0.2143], ["O", 0.8532, 0.6293, 0.0234], ["Zr", 0.6558, 0.1817, 0.8355], ["Ge", 0.529, 0.9028, 0.816], ["O", 0.0113, 0.1192, 0.8993], ["O", 0.934, 0.5513, 0.2295], ["O", 0.7759, 0.1826, 0.9827], ["O", 0.6411, 0.1484, 0.6382], ["O", 0.2308, 0.8386, 0.3104], ["O", 0.4806, 0.282, 0.7105], ["Ge", 0.5258, 0.8947, 0.3693], ["Zr", 0.3004, 0.3303, 0.7392], ["O", 0.9496, 0.5868, 0.4516], ["O", 0.8448, 0.1818, 0.2068], ["O", 0.2593, 0.14, 0.7445], ["O", 0.8239, 0.9313, 0.2898], ["O", 0.8333, 0.0224, 0.5427], ["O", 0.9295, 0.3366, 0.8814], ["Zr", 0.8854, 0.9647, 0.9246], ["O", 0.96, 0.0222, 0.0907], ["O", 0.2204, 0.1657, 0.3418], ["Zr", 0.6907, 0.2541, 0.1199], ["O", 0.3035, 0.6679, 0.8947], ["Zr", 0.8136, 0.1848, 0.6027], ["O", 0.9973, 0.7982, 0.2155], ["O", 0.5533, 0.1772, 0.0276], ["O", 0.4913, 0.827, 0.9509], ["O", 0.604, 0.8511, 0.7028], ["O", 0.8229, 0.7503, 0.5552], ["Zr", 0.2254, 0.998, 0.3878], ["Ge", 0.9606, 0.9505, 0.2356], ["Zr", 0.5275, 0.6861, 0.2192], ["Ge", 0.8369, 0.4266, 0.77], ["O", 0.048, 0.6906, 0.731], ["Ge", 0.5063, 0.2116, 0.5829], ["O", 0.6587, 0.6457, 0.1169], ["O", 0.2067, 0.4863, 0.7024], ["O", 0.1534, 0.6099, 0.2324], ["O", 0.3696, 0.2086, 0.1593], ["O", 0.5379, 0.2891, 0.4446], ["Ge", 0.9483, 0.4888, 0.0907], ["O", 0.6901, 0.5571, 0.5389], ["Zr", 0.2356, 0.5863, 0.0518], ["O", 0.8371, 0.8406, 0.7906], ["O", 0.2557, 0.3059, 0.5652]]}, "run_times": ["r²SCAN and HSE06 on the channel's crystal in our DFT code (8 atoms): 8 s on 16 vCPUs (Intel Xeon).", "melt, quench and vibrations of the glass with PET-MAD, 6 runs (105 atoms): 1,960 to 2,184 s each on 4 vCPUs (AMD EPYC).", "r²SCAN relaxation of the glass in our DFT code, 6 runs (105 atoms): 187 to 581 s each on 16 vCPUs (AMD EPYC, Intel Xeon).", "levels of the glass in our DFT code, once with HSE06 and twice with dielectric-dependent PBE0, 6 runs (105 atoms): 316 to 490 s each on 16 vCPUs (AMD EPYC).", "melt and quench of the insulator on the channel with PET-MAD, 10 runs (279 atoms): 527 to 1,954 s each on 16 vCPUs (AMD EPYC, Intel Xeon).", "r²SCAN relaxation of the stack in our DFT code, 10 runs (375 atoms): 231 to 490 s each on 16 vCPUs (Intel Xeon)."]}